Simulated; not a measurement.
{"formula": "CoBr2", "space_group": "P-3m1", "property": "the elastic constants, and the bulk, shear and Young's moduli", "method": {"name": "small strains, starting from the crystal as relaxed in LAK", "program": "VASP 6.6.1", "run_in": "LAK", "as_run": ["VASP strained the relaxed crystal, in LAK."], "by_quantity": ["bulk modulus: LAK, Hill's mean"], "in_general": "The cell is strained slightly along each independent direction, its atoms are relaxed, and the elastic constants are read from the stresses, in the ground state's own method and magnetic order. The moduli are Hill's means for a dense polycrystal at 0 K. They say how a perfect crystal gives at first, and nothing of when it yields or breaks. Our DFT code, VASP or ABINIT gives the forces and stresses, and our own scripts fit the constants to them. Outside our DFT code they also relax the atoms, and they correct VASP's stress for its cutoff."}, "notes": ["VASP strained the relaxed crystal, in LAK."], "caution": "Some of these results are doubtful; see the notes after them.", "values": {"bulk_modulus_in_GPa": 23, "shear_modulus_in_GPa": 10, "Young's_modulus_in_GPa": 26}, "structure": {"cell": {"a": 3.815, "c": 6.2}, "sites": [["Co", "1a", 0, 0, 0], ["Br", "2d", "1/3", "2/3", 0.2319]], "relaxed_in": "LAK", "starting_structure": "a calculated one from the Materials Project"}, "notes_on_the_results": {"notes": ["Elastic constants in GPa (atoms relaxed under strains of about 1%, x along a and y in the plane of a and b): C₁₁ = 61.6, C₁₂ = 26.4, C₁₃ = 8.9, C₃₃ = 26.3, C₄₄ = 4.3, C₁₄ = −0.2.", "A polycrystal, by Hill's mean: bulk modulus 23.5 GPa, shear modulus 10.0 GPa, Young's modulus 26.3 GPa, Poisson's ratio 0.31. The crystal is so anisotropic that the mean is only a rough guide, since Reuss's and Voigt's bounds put the shear modulus between 7.7 and 12.3 GPa."]}, "run_times": {"this_calculation": ["The learned potential PET-OMat, finite-difference Hessian to precondition DFT's relaxation, 5 runs (6 atoms): 10 to 12 s each on 4 vCPUs (Intel Xeon), summing to 54 s.", "VASP, LAK relaxation in a fixed cell for the elastic constants, 5 runs (6 atoms, 144 k-points, spin-polarised): from 3.4 min (2 steps) to 9.6 min (3 steps) on 16 vCPUs, summing to 37 min.", "Together these used 10 vCPU-hours."]}}